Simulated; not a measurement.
{"formula": "ScMgIrCu", "space_group": "F-43m", "property": "plasma frequency and Fermi velocity", "method": {"name": "r²SCAN", "program": "The DFT code and BoltzTraP2 26.3.1", "known_error": "In our tests on 28 metals, its plasma frequencies missed the measured ones by 13% in the median and were mostly too high, most of all in the magnets Fe and FeSn, at 1.7 and 2.6 times the measured."}, "notes": ["BoltzTraP2 interpolated the bands from 120 irreducible k-points. The sums over the Fermi surface are at 300 K, without spin–orbit coupling. The plasma frequency is Drude's, unscreened. All electrons are taken to have one mean free path λ, which isn't calculated. Correlations that make electrons heavier are left out."], "values": {"plasma_frequency_eV": 5.58, "rms_fermi_velocity_1e5_m_per_s": 6.1, "resistivity_times_mean_free_path_1e-16_ohm_m2": 10.5}, "structure": {"cell": {"a": 6.329}, "sites": [["Sc", "4a", 0, 0, 0], ["Mg", "4b", 0.5, 0.5, 0.5], ["Ir", "4c", 0.25, 0.25, 0.25], ["Cu", "4d", 0.75, 0.75, 0.75]], "relaxed_in": "r²SCAN", "starting_structure": "a calculated one from the Alexandria database"}, "ground_state": {"method": "r²SCAN", "program": "dft", "energy_above_hull_meV_per_atom": 94, "magnetic_order": "none"}, "notes_on_the_results": {"notes": ["On their own k-mesh, these sums have 0.51 states per eV and atom at the Fermi level."]}, "run_times": {"this_property": ["r²SCAN single point with band energies, 3 runs (4 atoms, 9×9×9 k-mesh): from 6 s (bands at 56 k-points) to 17 s (bands at 320 k-points) on 4 vCPUs, summing to 34 s.", "BoltzTraP2, band interpolation and Boltzmann transport, 2 runs (4 atoms, 3 bands): 10 s (56 irreducible k-points) and 11 s (120 irreducible k-points) on 4 vCPUs (AMD EPYC).", "Together these used 3.7 vCPU-minutes."]}}